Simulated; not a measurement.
{"formula": "La5Mg8Si8", "space_group": "C2/m", "property": "relaxed structure and formation energy", "method": {"name": "r²SCAN", "program": "dft", "known_error": "On alloys and other crystals with few anions or none in our tests, it missed measured formation enthalpies by 0.05 eV per atom and volumes by 1.5% on average. Its competing phases and elements may have used any of our builds. Put on one zero, their energies agreed within 0.13 meV per atom in nine of ten, but about one magnetic run in fifty ended in another state."}, "notes": ["A learned potential took the relaxation's first steps, and DFT finished it. No distortion of lower symmetry was looked for, except any that an order of spins or orbitals brings, so the crystal may be unstable against one.", "The hull is built from a list of measured and predicted phases of these elements, in the same method. Most of those were relaxed by a learned potential and then loosely by DFT, which in a few left the potential's cell as it was.", "The states at the Fermi level are averaged over about 0.1 eV.", "A label such as La1 counts that element's sites, in the structure's order.", "The formation energy is relative to double hcp La, hcp Mg and diamond Si.", "Our list of phases has no other structure of this formula, so none was compared."], "structure": {"cell": {"a": 16.628, "b": 4.531, "c": 13.281, "beta": 92.49}, "sites": [["La", "2a", 0, 0, 0], ["La", "4i", 0.3963, 0, 0.2484], ["La", "4i", 0.4028, 0, 0.5641], ["Mg", "4i", 0.0765, 0, 0.2518], ["Mg", "4i", 0.1985, 0, 0.5681], ["Mg", "4i", 0.2827, 0, 0.7704], ["Mg", "4i", 0.3191, 0, 0.9945], ["Si", "4i", 0.0333, 0, 0.5829], ["Si", "4i", 0.163, 0, 0.8929], ["Si", "4i", 0.2266, 0, 0.3643], ["Si", "4i", 0.4358, 0, 0.8467]], "relaxed_in": "r²SCAN", "before_relaxation": {"source": "a guess, made by putting other elements into a known structure and scaling its cell", "space_group": "C2/m", "cell": {"a": 16.341, "b": 4.579, "c": 13.17, "beta": 92.74}, "sites": [["La", "2a", 0, 0, 0], ["La", "4i", 0.3957, 0, 0.2536], ["La", "4i", 0.4046, 0, 0.5634], ["Mg", "4i", 0.072, 0, 0.2513], ["Mg", "4i", 0.2001, 0, 0.5682], ["Mg", "4i", 0.2847, 0, 0.7698], ["Mg", "4i", 0.3209, 0, 0.9972], ["Si", "4i", 0.0359, 0, 0.5893], ["Si", "4i", 0.1583, 0, 0.8883], ["Si", "4i", 0.2233, 0, 0.3629], ["Si", "4i", 0.4424, 0, 0.8526]]}}, "values": {"formation_energy_eV_per_atom": -0.536, "energy_above_hull_meV_per_atom": 13, "cohesive_energy_eV_per_atom": 3.9, "band_gap_eV": 0.0, "states_at_fermi_level_per_eV_per_atom": 0.25, "unenhanced_sommerfeld_coefficient_mJ_per_K2_per_mol_of_atoms": 0.6, "density_g_per_cm3": 3.7, "volume_Å3_per_atom": 23.8, "magnetic_order": "none", "dimensions_of_bonding": 3, "is_polar": false, "nearest_neighbours_Å": {"Si–Si": 2.42, "Mg–Si": 2.62, "La–Si": 3.08}, "neighbours": {"La1": "6 Si (2 at 3.12 and 4 at 3.20 Å) and 2 Mg at 3.53 Å", "La2": "6 Si at 3.08 to 3.36 Å and 7 Mg at 3.56 to 3.75 Å", "La3": "6 Si (2 at 3.14, 2 at 3.20 and 2 at 3.29 Å), 6 Mg at 3.29 to 3.46 Å and 1 La at 3.72 Å [2 more Si at 3.77 to 3.87 Å]", "Mg1": "4 Si (2 at 2.62, 1 at 2.85 and 1 at 2.92 Å), 2 Mg at 3.28 Å and 3 La (2 at 3.34 and 1 at 3.53 Å)", "Mg2": "4 Si (2 at 2.72, 1 at 2.76 and 1 at 2.77 Å), 1 Mg at 2.97 Å and 5 La (2 at 3.29, 1 at 3.40 and 2 at 3.73 Å) [2 more Mg at 3.41 Å]", "Mg3": "4 Si (1 at 2.63, 1 at 2.70 and 2 at 2.89 Å), 4 Mg (1 at 2.97, 1 at 3.01 and 2 at 3.28 Å) and 1 La at 3.46 Å", "Mg4": "4 Si (2 at 2.72, 1 at 2.82 and 1 at 2.87 Å), 3 Mg (1 at 3.01 and 2 at 3.24 Å) and 1 La at 3.56 Å", "Si1": "1 Si at 2.42 Å, 2 Mg at 2.76 and 2.92 Å and 6 La (2 at 3.14, 2 at 3.20 and 2 at 3.36 Å)", "Si2": "4 Mg (1 at 2.63, 2 at 2.72 and 1 at 2.87 Å) and 3 La (2 at 3.08 and 1 at 3.12 Å)", "Si3": "6 Mg at 2.72 to 2.89 Å and 3 La (1 at 3.27 and 2 at 3.29 Å) [1 more La at 3.87 Å]", "Si4": "4 Mg (2 at 2.62, 1 at 2.70 and 1 at 2.82 Å) and 3 La (1 at 3.11 and 2 at 3.20 Å) [1 more La at 3.77 Å]"}, "lowest_mixture_of_other_formulas": [{"formula": "LaMg2Si2", "space_group": "P4/mmm", "share_of_atoms": 0.714, "formation_energy_eV_per_atom": -0.527, "structure_is_from": "the Materials Project"}, {"formula": "La2MgSi2", "space_group": "P4/mbm", "share_of_atoms": 0.238, "formation_energy_eV_per_atom": -0.724, "structure_is_from": "the Materials Project"}, {"formula": "Mg", "share_of_atoms": 0.048}], "energy_above_that_mixture_meV_per_atom": 13}, "notes_on_the_results": {"notes": ["No moments survive from a start with parallel spins."]}, "run_times": {"relaxation_and_ground_state": ["The learned potential PET-MAD, first guess at the structure, which DFT may not use (21 atoms): 16 s on 4 vCPUs (AMD EPYC).", "r²SCAN single point, 4 runs (21 atoms): from 8 s (80 k-points, light settings) to 24 s (24 k-points, spin-polarised) on 16 vCPUs, summing to 60 s.", "r²SCAN relaxation (21 atoms, 96 k-points, 7 steps): 33 s on 16 vCPUs (Intel Xeon).", "r²SCAN single point with band energies (21 atoms, 96 k-points, bands at 139 k-points): 30 s on 16 vCPUs (AMD EPYC).", "Together these used 34 vCPU-minutes."]}}